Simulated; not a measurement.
{"formula": "Mn2(CO3)3", "space_group": "P1", "property": "band gap and magnetic moments under pressure", "method": {"name": "r²SCAN+U (U = 1.7 eV on Mn), from cells of slightly less and more volume with the shape and atoms relaxed, at 0 K", "program": "dft", "known_error": "In our tests of r²SCAN on nine mostly stiff crystals without moments, the gap's dE/d ln V was on average 1.0 eV from the measured one and its dE/dP 7 meV per GPa, though a soft crystal's error per GPa can be many times that, and those tests say nothing of a magnet's slopes."}, "notes": ["The remaining notes are on the crystal's structure and ground state.", "In our tests on oxides, the gap in r²SCAN with a U missed measured ones by 0.5 eV on average, and was about as often too wide as too narrow.", "r²SCAN+U can choose the wrong magnetic order, or give one to a crystal that really has none."], "caution": "Some of these results are doubtful; see the notes after them.", "values": {"gap_slope_with_pressure_meV_per_GPa": null, "gap_slope_with_log_volume_eV": null, "least_direct_gap_slope_with_log_volume_eV": null, "log_moment_slope_with_log_volume": null, "hydrostatic_bulk_modulus_GPa": null}, "structure": {"cell": {"a": 7.558, "b": 7.527, "c": 7.578, "alpha": 105.7, "beta": 107.65, "gamma": 106.72}, "sites": [["Mn", "1a", 0, 0, 0], ["Mn", "1a", 0.0531, 0.5209, 0.3805], ["Mn", "1a", 0.3933, 0.0662, 0.5427], ["Mn", "1a", 0.5145, 0.3849, 0.0631], ["C", "1a", 0.1368, 0.9335, 0.7486], ["C", "1a", 0.3191, 0.4298, 0.6804], ["C", "1a", 0.4176, 0.6775, 0.3222], ["C", "1a", 0.6785, 0.3168, 0.4277], ["C", "1a", 0.7568, 0.1692, 0.9542], ["C", "1a", 0.9371, 0.7698, 0.1555], ["O", "1a", 0.0013, 0.7947, 0.7526], ["O", "1a", 0.1225, 0.8925, 0.2062], ["O", "1a", 0.1982, 0.8982, 0.6067], ["O", "1a", 0.208, 0.1126, 0.8945], ["O", "1a", 0.261, 0.5564, 0.625], ["O", "1a", 0.2364, 0.5419, 0.2565], ["O", "1a", 0.268, 0.2542, 0.5482], ["O", "1a", 0.4265, 0.4887, 0.8673], ["O", "1a", 0.4795, 0.857, 0.4443], ["O", "1a", 0.5379, 0.2632, 0.2527], ["O", "1a", 0.5423, 0.6273, 0.2605], ["O", "1a", 0.5989, 0.2089, 0.8923], ["O", "1a", 0.6313, 0.2556, 0.5551], ["O", "1a", 0.8027, 0.808, 0.0395], ["O", "1a", 0.7905, 0.0512, 0.8245], ["O", "1a", 0.8633, 0.4275, 0.4855], ["O", "1a", 0.8789, 0.2361, 0.1385], ["O", "1a", 0.8858, 0.6219, 0.2053]], "relaxed_in": "r²SCAN+U (U = 1.7 eV on Mn)", "starting_structure": "a calculated one from the Materials Project"}, "ground_state": {"method": "r²SCAN+U", "program": "dft", "energy_above_hull_meV_per_atom": 70, "band_gap_eV": 0.9, "magnetic_order": "antiferromagnetic"}, "notes_on_the_results": {"notes": ["Under pressure the structure rearranges, with atoms moving by up to 0.12 Å, so the numbers that follow may be far off, and don't count as results. With 2% less and more volume (steps of 0.02 in ln V), and the shape and atoms relaxed, in the same magnetic order, the pressure changes by +0.58 and −0.57 GPa, which is a bulk modulus of 28.9 GPa. Each 1% of volume changes a by 0.16%, b by 0.38% and c by 0.15%, and the angles too. The r²SCAN+U gap changes by +25 meV when squeezed and by −2 meV when stretched. Those make no single slope. The squeezed side alone gives a dE/d ln V of −1.26 eV and the stretched side −0.11, and neither counts as a result. The least direct gap changes by +18 meV when squeezed and by +4 meV when stretched. Those make no single slope. The squeezed side alone gives a dE/d ln V of −0.91 eV and the stretched side 0.18, and neither counts as a result. The integral of the spin density's size, which is 0.61 μB per atom, changes by −0.25% when squeezed and by +0.25% when stretched, so d ln m/d ln V is 0.13.", "The remaining notes are on the crystal's structure and ground state.", "The crystal's relaxation moved far from the starting structure."]}, "run_times": {"this_property": ["r²SCAN+U relaxation in a fixed cell, 11 runs (56 atoms, 60 k-points, spin-polarised): from 3.7 min (7 steps) to 15 min (8 steps) on 16 vCPUs, summing to 1.7 h.", "r²SCAN+U single point with band energies, 3 runs (56 atoms, 60 k-points, bands at 40 k-points, spin-polarised): 2.5 to 3.2 min each on 16 vCPUs (Intel Xeon), summing to 8.9 min.", "Together these used 30 vCPU-hours."]}}